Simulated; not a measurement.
{"formula": "Sr2LaPd2", "space_group": "P4/mbm", "property": "relaxed structure and formation energy", "method": {"name": "r²SCAN", "program": "dft", "known_error": "On alloys and other crystals with few anions or none in our tests, it missed measured formation enthalpies by 0.05 eV per atom and volumes by 1.5% on average. Its competing phases and elements may have used any of our builds. Put on one zero, their energies agreed within 0.13 meV per atom in nine of ten, but about one magnetic run in fifty ended in another state."}, "notes": ["A learned potential took the relaxation's first steps, and DFT finished it. No distortion of lower symmetry was looked for, except any that an order of spins or orbitals brings, so the crystal may be unstable against one.", "The hull is built from a list of measured and predicted phases of these elements, in the same method. Most of those were relaxed by a learned potential and then loosely by DFT, which in a few left the potential's cell as it was.", "In our tests the cohesive energies of 22 transition metals missed by 0.4 eV per atom on average, and a compound carries its elements' errors in proportion.", "The states at the Fermi level are averaged over about 0.1 eV.", "Our list of phases has no other structure of this formula, so none was compared."], "values": {"formation_energy_eV_per_atom": -0.522, "energy_above_hull_meV_per_atom": 93, "cohesive_energy_eV_per_atom": 3.67, "band_gap_eV": 0.0, "states_at_fermi_level_per_eV_per_atom": 0.72, "unenhanced_sommerfeld_coefficient_mJ_per_K2_per_mol_of_atoms": 1.71, "density_g_per_cm3": 6.01, "volume_Å3_per_atom": 29.1, "magnetic_order": "none", "dimensions_of_bonding": 3, "is_polar": false, "nearest_neighbours_Å": {"Pd–Pd": 2.82, "La–Pd": 3.09, "Sr–Pd": 3.31}, "neighbours": {"Sr": "6 Pd at 3.31 Å, 1 Sr at 3.65 Å and 4 La at 3.77 Å", "La": "4 Pd at 3.09 Å and 8 Sr at 3.77 Å [cuboctahedron]", "Pd": "1 Pd at 2.82 Å, 2 La at 3.09 Å and 6 Sr at 3.31 Å"}, "lowest_mixture_of_other_formulas": [{"formula": "Sr7Pd3", "space_group": "Pnma", "share_of_atoms": 0.5, "formation_energy_eV_per_atom": -0.425, "structure_is_by_analogy": true}, {"formula": "LaPd", "space_group": "Cmcm", "share_of_atoms": 0.3, "formation_energy_eV_per_atom": -0.844, "structure_is_from": "the Materials Project"}, {"formula": "SrLaPd2", "space_group": "P2_1/m", "share_of_atoms": 0.2, "formation_energy_eV_per_atom": -0.748, "structure_is_by_analogy": true}], "energy_above_that_mixture_meV_per_atom": 93}, "structure": {"cell": {"a": 7.839, "c": 4.735}, "sites": [["Sr", "4g", 0.1648, 0.6648, 0], ["La", "2b", 0, 0, 0.5], ["Pd", "4h", 0.3729, 0.8729, 0.5]], "relaxed_in": "r²SCAN", "before_relaxation": {"source": "a calculated one from the Alexandria database", "space_group": "P4/mbm", "cell": {"a": 7.875, "c": 4.763}, "sites": [["Sr", "4g", 0.1651, 0.6651, 0], ["La", "2b", 0, 0, 0.5], ["Pd", "4h", 0.3707, 0.8707, 0.5]]}}, "notes_on_the_results": {"notes": ["The formation energy is relative to fcc Sr (ferromagnetic in r²SCAN, unlike the real metal; the moments lower that metal by about 8 meV per Sr atom), double hcp La and fcc Pd (ferromagnetic in r²SCAN, unlike the real metal; the moments lower that metal by about 10 meV per Pd atom).", "No lower state came from starting with parallel or opposed spins."]}, "run_times": {"relaxation_and_ground_state": ["The learned potential PET-MAD, first guess at the structure, which DFT may not use (10 atoms): 17 s on 4 vCPUs (AMD EPYC).", "r²SCAN single point, 7 runs (10 atoms): from 18 s (128 k-points, light settings) to 34 s (300 k-points) on 4 vCPUs (Intel Xeon), summing to 3.0 min.", "r²SCAN single point, 3 runs (20 atoms, 64 k-points, spin-polarised, light settings): 19 to 24 s each on 16 vCPUs (Intel Xeon), summing to 63 s.", "r²SCAN relaxation (10 atoms, 128 k-points, 5 steps): 12 s on 16 vCPUs (Intel Xeon).", "r²SCAN single point with band energies (10 atoms, 160 k-points, bands at 98 k-points): 14 s on 16 vCPUs (Intel Xeon).", "Together these used 37 vCPU-minutes."]}}